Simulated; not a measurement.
{"formula": "Bi2MnGeS6", "space_group": "R3", "property": "relaxed structure and formation energy", "method": {"name": "r²SCAN", "program": "dft", "known_error": "On compounds other than oxides and halides in our tests, it missed measured formation enthalpies by 0.06 eV per atom and volumes by 1.6% on average. Its competing phases and elements may have used any of our builds. Put on one zero, their energies agreed within 0.13 meV per atom in nine of ten, but about one magnetic run in fifty ended in another state."}, "notes": ["A learned potential took the relaxation's first steps, and DFT finished it. No distortion of lower symmetry was looked for, except any that an order of spins or orbitals brings, so the crystal may be unstable against one.", "The values with spin–orbit coupling rest on a further run, with no atom moved and the spins started along c. All the others leave it out. In our tests on four compounds of Pb, formation energies lay 0.12 eV per atom below measured enthalpies on average without the coupling, and 0.03 below with it.", "The hull is built from a list of measured and predicted phases of these elements, in the same method. Most of those were relaxed by a learned potential and then loosely by DFT, which in a few left the potential's cell as it was.", "In our tests the cohesive energies of 22 transition metals missed by 0.4 eV per atom on average, and a compound carries its elements' errors in proportion.", "Without spin–orbit coupling, which lowers free atoms of Tl, Pb, Bi and Po, the cohesive energy is too high.", "A label such as Bi1 counts that element's sites, in the structure's order.", "Our list of phases has no other structure of this formula, so none was compared.", "Its gap is called direct or indirect in the zone of the magnetic cell, which is twice as large as the crystal's primitive cell and folds its bands.", "Without spin–orbit coupling, the gap in r²SCAN of a compound of Pb, Bi or Po can be far wider than the real one, as it is in PbTe and Bi₂Te₃.", "r²SCAN can choose the wrong magnetic order, or give one to a crystal that really has none."], "values": {"formation_energy_eV_per_atom": -0.435, "energy_above_hull_meV_per_atom": 123, "cohesive_energy_eV_per_atom": 3.38, "band_gap_eV": 0.59, "gap_is_direct": false, "least_direct_gap_eV": 0.67, "density_g_per_cm3": 5.44, "volume_Å3_per_atom": 22.51, "magnetic_order": "antiferromagnetic", "kind_of_order_is_decided_in_this_method": true, "net_moment_μB_per_formula_unit": 0.0, "formation_energy_with_spin_orbit_eV_per_atom": -0.367, "band_gap_with_spin_orbit_eV": 0.57, "dimensions_of_bonding": 3, "is_polar": true, "nearest_neighbours_Å": {"Ge–S": 2.4, "Mn–S": 2.47, "Bi–S": 2.72}, "neighbours": {"Bi1": "6 S (3 at 2.72 and 3 at 2.92 Å)", "Bi2": "6 S (3 at 2.76 and 3 at 2.88 Å)", "Mn": "6 S (3 at 2.47 and 3 at 2.64 Å) [MnS₆ octahedron, angles 83 to 100°]", "Ge": "6 S (3 at 2.40 and 3 at 2.52 Å) [GeS₆ octahedron, angles 83 to 96°]", "S1": "1 Mn at 2.47 Å, 1 Ge at 2.52 Å and 2 Bi at 2.72 and 2.88 Å", "S2": "1 Ge at 2.40 Å, 1 Mn at 2.64 Å and 2 Bi at 2.76 and 2.92 Å"}, "shortest_distances_of_other_pairs_Å": {"Bi–Ge": 3.53, "Bi–Mn": 3.58}, "lowest_mixture_of_other_formulas": [{"formula": "Bi2S3", "space_group": "Pnma", "share_of_atoms": 0.5, "formation_energy_eV_per_atom": -0.427, "structure_is_from": "the Materials Project"}, {"formula": "Mn2GeS4", "space_group": "Pnma", "share_of_atoms": 0.35, "formation_energy_eV_per_atom": -0.813}, {"formula": "GeS2", "space_group": "P2_1/c", "share_of_atoms": 0.15, "formation_energy_eV_per_atom": -0.402, "structure_is_from": "the Materials Project"}], "energy_above_that_mixture_meV_per_atom": 123}, "structure": {"cell": {"a": 6.749, "c": 17.117}, "sites": [["Bi", "3a", 0, 0, 0], ["Bi", "3a", 0, 0, 0.5018], ["Mn", "3a", 0, 0, 0.7111], ["Ge", "3a", 0, 0, 0.2063], ["S", "9b", -0.0224, 0.5865, 0.4454], ["S", "9b", 0.0785, 0.337, 0.2782]], "relaxed_in": "r²SCAN", "before_relaxation": {"source": "a calculated one from the Alexandria database", "space_group": "R3", "cell": {"a": 6.712, "c": 17.769}, "sites": [["Bi", "3a", 0, 0, 0], ["Bi", "3a", 0, 0, 0.4859], ["Mn", "3a", 0, 0, 0.6902], ["Ge", "3a", 0, 0, 0.2093], ["S", "9b", 0.0168, 0.6052, 0.4288], ["S", "9b", 0.0811, 0.3647, 0.2695]]}}, "notes_on_the_results": {"notes": ["Through its 6 S, Bi1 shares a face with 1 Ge, edges with 3 Mn, and corners with 6 Bi (Bi–S–Bi 116 to 120°) and 3 Ge. Through its 6 S, Bi2 shares a face with 1 Mn, edges with 3 Ge, and corners with 6 Bi (Bi–S–Bi 116 to 120°) and 3 Mn. Through its 6 S, Mn shares a face with 1 Bi, edges with 3 Bi, and corners with 3 Bi and 6 Ge. Through its 6 S, Ge shares a face with 1 Bi, edges with 3 Bi, and corners with 3 Bi and 6 Mn.", "The formation energy is relative to rhombohedral Bi, antiferromagnetic δ-Mn (lower in r²SCAN than its usual form), diamond Ge and orthorhombic S₈.", "In its magnetic order, a distortion strains the crystal by up to 0.5% and shifts atoms by up to 0.01 Å, which is averaged out in the structure that is given. Before that averaging, Mn has 6 S at 2.47 to 2.66 Å.", "Spin–orbit coupling changes the gap by at most a third, and on average narrows the direct gaps by under a third of the least one, so the bands are taken not to be inverted by it."]}, "run_times": {"relaxation_and_ground_state": ["The learned potential PET-OMat, first guess at the structure, which DFT may not use (10 atoms): 10 s on 4 vCPUs (AMD EPYC).", "r²SCAN single point, 4 runs (10 atoms, spin-polarised): from 11 s (50 k-points) to 15 s (128 k-points, light settings) on 4 vCPUs (AMD EPYC), summing to 52 s.", "r²SCAN single point, 7 runs (spin-polarised): from 9 s (20 atoms, 49 k-points, light settings) to 34 s (20 atoms, 90 k-points) on 16 vCPUs (AMD EPYC), summing to 1.9 min.", "r²SCAN relaxation, 2 runs (spin-polarised): 31 s (20 atoms, 48 k-points, 6 steps) and 42 s (10 atoms, 6×6×6 k-mesh, 13 steps) on 16 vCPUs (AMD EPYC).", "r²SCAN single point with band energies, 3 runs (20 atoms, spin-polarised): from 17 s (24 k-points, bands at 16 k-points) to 94 s (90 k-points, bands at 133 k-points) on 16 vCPUs (AMD EPYC), summing to 2.5 min.", "r²SCAN+SOC single point with band energies, 2 runs (20 atoms, 24 k-points): 45 s (with a search for the band edges over many further k-points) and 49 s (bands at 16 k-points) on 16 vCPUs (AMD EPYC).", "Together these used 2.0 vCPU-hours."]}}